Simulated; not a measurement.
{"formula": "ScSi", "space_group": "Cmcm", "property": "thermal expansion", "method": {"name": "the quasi-harmonic approximation to first order (Grüneisen's relation), by finite displacements in r²SCAN", "program": "The DFT code for the forces and stresses, with our own scripts for the phonons and their sums", "known_error": "In our test of r²SCAN on 24 metals, mostly elements, the mean coefficient near 300 K was typically 10% from the measured one, and nine in ten were within 27%, while along an axis r²SCAN and PBEsol differed by up to 7 × 10⁻⁶/K in seven metals, and by 17 in a layered one."}, "notes": ["The phonons are frozen waves at 3 special wavevectors, in supercells of up to 16 atoms, with the crystal pulled and pushed by up to 0.8%.", "The modes and the stiffness are kept as at 0 K, so above 300 K a real crystal's coefficient usually rises further than these do.", "The full quasi-harmonic approximation, which lets the crystal soften as it swells and here, as a simplification, takes each frequency as a straight line in the strain, is no surer than the first order.", "In our test, a finer set of wavevectors typically moved the Grüneisen parameter of a group of modes by under 0.1, but by up to 0.4, and its mean frequency by up to 6%.", "The listed modes are at the volume of 0 K, and their Grüneisen parameters are for pressure from all sides. A single mode's is less sure than a group's, above all at a low frequency.", "In a metal the axes are much less sure than their mean.", "Left out are defects, melting and other changes of phase, and any anharmonicity beyond the modes' shift with strain.", "A mean coefficient is over the directions, and at one temperature unless a range is named. The bulk moduli are Reuss's bound. Those at 0 and 300 K are the static lattice's at those temperatures' volumes, so they have only the softening that comes from swelling. The modes are grouped by frequency, and their Grüneisen parameters are weighted by heat capacity. Those, the thermal pressures and any compliances are at the volume of 0 K with zero-point motion, and the mean coefficient is the thermal pressure over three times the modulus there.", "Wavevectors q are in the reciprocal axes of the conventional cell."], "values": {"mean_linear_expansion_at_300_K_1e-6_per_K": 9.3, "expansion_by_axis_at_300_K_1e-6_per_K": {"a": 8.1, "b": 9.6, "c": 10.4}, "thermal_pressure_by_axis_at_300_K_MPa_per_K": {"a": 2.7, "b": 3.0, "c": 3.1}, "compliances_at_0_K_per_TPa": {"S11": 6.84, "S22": 4.35, "S33": 5.55, "S12": -0.99, "S13": -2.3, "S23": -0.28}, "mean_linear_expansion_by_temperature_1e-6_per_K": {"100 K": 4.0, "200 K": 8.0, "300 K": 9.3, "400 K": 9.9, "500 K": 10.2, "700 K": 10.5, "1000 K": 10.7, "1300 K": 10.9}, "mean_linear_expansion_from_300_to_1000_K_1e-6_per_K": 10.3, "fully_quasi_harmonic_expansion_at_300_K_1e-6_per_K": 9.7, "electrons_part_of_expansion_1e-6_per_K": 0.1, "mean_gruneisen_parameter_at_300_K": 1.44, "mean_frequency_by_third_of_the_modes_cm-1": {"lowest": 170, "middle": 245, "highest": 341}, "gruneisen_parameter_by_third_of_the_modes": {"lowest": 1.3, "middle": 1.5, "highest": 1.6}, "part_of_mean_expansion_by_third_of_the_modes_1e-6_per_K": {"lowest": 2.9, "middle": 3.3, "highest": 3.1}, "thermal_pressure_at_300_K_MPa_per_K": 2.9, "zero_point_swelling_percent_of_volume": 0.59, "volume_at_300_K_Å3_per_atom": 18.28, "density_at_300_K_g_per_cm3": 3.32, "static_bulk_modulus_GPa": 106, "bulk_modulus_at_0_K_GPa": 104, "bulk_modulus_at_300_K_GPa": 102, "heat_capacity_at_constant_pressure_at_300_K_J_per_K_mol_atoms": 22.6, "specific_heat_at_300_K_J_per_g_K": 0.618, "electrons_part_of_heat_capacity_J_per_K_mol_atoms": 0.3, "calculated_wavevectors": [{"at": "q = (0, 0, 1/4)", "percent_of_zone": 25.0, "modes_as_cm-1_and_gruneisen_parameter": [[87, 0.7], [127, 1.7], [156, 1.5], [211, 1.4], [214, 1.38], [219, 1.34], [284, 1.33], [286, 1.77], [300, 1.5], [328, 1.47], [356, 1.88], [393, 1.6]]}, {"at": "q = (0, 1, 1/4)", "percent_of_zone": 25.0, "modes_as_cm-1_and_gruneisen_parameter": [[162, 1.2], [165, 1.2], [172, 1.34], [200, 1.56], [203, 1.48], [230, 1.51], [260, 1.81], [280, 1.41], [300, 1.43], [324, 1.59], [337, 1.87], [389, 1.57]]}, {"at": "q = (1/2, 1/2, 1/4)", "percent_of_zone": 50.0, "modes_as_cm-1_and_gruneisen_parameter": [[162, 0.7], [180, 1.27], [184, 1.31], [198, 1.38], [207, 1.28], [210, 1.55], [259, 1.73], [292, 1.61], [315, 1.33], [320, 1.54], [348, 1.74], [385, 1.69]]}]}, "measured": ["Measured: density 3.36 g/cm³ (CrB type).", "Measured: density 3.363 g/cm³ (X-ray).", "Measured: linear thermal expansion coefficient 9.4 10⁻⁶/K (293 to 853 K)."], "structure": {"cell": {"a": 3.992, "b": 9.892, "c": 3.663}, "sites": [["Sc", "4c", 0, 0.139, 0.25], ["Si", "4c", 0, 0.4193, 0.25]], "relaxed_in": "r²SCAN", "starting_structure": "a calculated one from the Materials Project"}, "ground_state": {"method": "r²SCAN", "program": "dft", "energy_above_hull_meV_per_atom": 0, "magnetic_order": "none"}, "notes_on_the_results": {"notes": ["The wavevectors were chosen by the learned potentials PET-OMAD and PET-MAD, which give 7.7 and 9.9 × 10⁻⁶/K for the mean coefficient, on structures that the potentials relaxed and DFT didn't. In our tests such a set typically missed a denser one's mean coefficient by 1%, and one time in ten by 4%, and an axis by three times as much.", "No mode at these wavevectors has a negative Grüneisen parameter.", "In DFT the crystal has no imaginary mode at the wavevectors that were calculated for these numbers, near the volume that zero-point motion gives it. The electrons are smeared by 0.25 eV, which can hide an instability that comes from states near the Fermi level. The crystal is stable throughout the zone in the learned potentials PET-OMAD, PET-MAD and PET-OMat, on structures that the potentials relaxed and DFT didn't.", "A separate calculation of its harmonic spectrum, by frozen waves, found no imaginary mode at its own wavevectors."]}, "run_times": {"this_property": ["The learned potential PET-OMAD, relaxation, and quasi-harmonic phonons in supercells (4-atom unit cell): 87 s on 4 vCPUs (AMD EPYC).", "The learned potential PET-MAD, relaxation, and quasi-harmonic phonons in supercells (4-atom unit cell): 2.1 min on 4 vCPUs (AMD EPYC).", "The learned potential PET-OMat, relaxation, and quasi-harmonic phonons in supercells (4-atom unit cell): 85 s on 4 vCPUs (AMD EPYC).", "r²SCAN single point, 20 runs (4 atoms, 1,760 k-points): from 17 s to 24 s on 4 vCPUs (AMD EPYC), summing to 6.8 min.", "r²SCAN single point, 42 runs (16 atoms, 108 k-points): 13 to 24 s each on 16 vCPUs (AMD EPYC), summing to 12 min.", "Together these used 4.0 vCPU-hours."]}}